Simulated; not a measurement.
{"formula": "Ca4Th3PuN8", "space_group": "R-3m", "property": "refractive index and optical absorption", "method": {"name": "r²SCAN by independent particles, moved to HSE06's gap, without excitons, local fields, phonons or spin–orbit coupling", "program": "dft", "known_error": "We have no test on magnets, and in our tests on 54 other crystals with direct gaps over 1.2 eV, it missed the refractive index measured below the gap by 3% on average."}, "notes": ["In a magnet one shift for all transitions is crude, and those within an ion's own shell, which colour many such crystals, are missing. Its magnetic order, with its orbitals, has less symmetry than the given structure, and so adds to any difference between polarisations. Domains, or warmth, would average that part out. With Pu, spin–orbit coupling could lower the edge by anything from almost nothing to about 1.2 eV, and no value from this spectrum is corrected for that. If p, d or f levels of Pu form a band edge, spin–orbit coupling mixes them, which can brighten a weak or forbidden transition, though not one that parity forbids, and can shrink the spread between polarisations. r²SCAN misplaces the f levels of Pu, so the transitions from or to them are unreliable.", "Spin–orbit coupling, which is left out, splits a partly filled f shell, and may change the gap and this spectrum markedly.", "The onsets share the error of HSE06's gap. We have no test on such magnets, and in our tests on four magnetic dioxides of actinides HSE06 missed the measured gap by 0.3 eV on average.", "The remaining notes are on the crystal's structure and ground state.", "A partly filled 5f shell has several states in r²SCAN, and a calculation can end in one that is up to 0.1 eV per atom above the lowest, with another gap and another ranking of the magnetic orders.", "r²SCAN puts the filled 5f levels of plutonium too high and the empty ones too low, so the real gap may be much wider than r²SCAN's.", "With spin–orbit coupling a gap in r²SCAN is usually too narrow, so it needn't be nearer the real one than the gap without.", "r²SCAN can choose the wrong magnetic order, or give one to a crystal that really has none."], "caution": "Some of these results are doubtful; see the notes after them.", "structure": {"cell": {"a": 7.249, "c": 17.322}, "sites": [["Ca", "3a", 0, 0, 0], ["Ca", "9e", 0.5, 0, 0], ["Th", "9d", 0.5, 0, 0.5], ["Pu", "3b", 0, 0, 0.5], ["N", "6c", 0, 0, 0.2418], ["N", "18h", 0.1631, 0.8369, 0.5744]], "relaxed_in": "r²SCAN", "starting_structure": "a calculated one from the Alexandria database"}, "values": {"refractive_index_at_long_wavelengths": 2.62, "electronic_permittivity": 6.86, "refractive_index_at_589_nm": 2.89, "refractive_index_at_589_nm_by_polarisation": {"across c": 2.99, "along c": 2.68}, "birefringence_at_long_wavelengths": 0.261, "birefringence_at_589_nm": 0.452, "abbe_number": null, "onset_of_direct_absorption_at_1_per_μm_eV": 1.71, "onset_above_band_gap_eV": 0.04, "onset_of_direct_absorption_at_10_per_μm_eV": 2.58, "direct_absorption_at_589_nm_per_μm": 8.7, "efficiency_of_an_ideal_solar_cell_0.5_μm_thick_by_direct_absorption_percent": 27.0}, "ground_state": {"method": "r²SCAN", "program": "dft", "energy_above_hull_meV_per_atom": 24, "magnetic_order": "ferromagnetic", "kind_of_order_is_decided_in_this_method": false}, "notes_on_the_results": {"notes": ["Every transition is moved up by 0.75 eV, which makes the least direct gap 1.67 eV, as in HSE06. That is also its band gap. The calculated cell is nearly 4 copies of a smaller one, whose bands it folds together, so the least direct gap here may be an indirect gap of that smaller cell.", "The transition across r²SCAN's least direct gap, at Γ in this cell's folded zone, is weak: its Kane energy 2|p|²/m is 0.81 eV, as a mean over polarisations (1.2 across c and 0.00 along c). That is summed over the 2 transitions within about 0.03 eV of the lowest. The first transition at that point whose mean Kane energy is 1 eV or more lies 0.24 eV higher.", "Some polarisation reaches 1 per μm at 1.68 eV, and at 1.88 eV all of them do, a spread of 0.20 eV. By axis, it is first reached at 1.69 eV across c and 1.88 eV along c.", "Up to 9 eV, the mean ε₂, smoothed by 0.1 eV, has peaks of 6.1 at 6.1 eV and 6.2 at 7.5 eV.", "Light of 589 nm lies above the direct gap, so the index there is the real part of a complex one, which we haven't tested and which can change fast with the wavelength. The mean index doesn't rise from 656 nm to 486, where it is 3.07 and 2.87, so it has no Abbe number.", "Sunlight (AM1.5G) offers 23.4 mA/cm² above the band gap of 1.67 eV, of which a film 500 nm thick on a mirror, with no reflection at its front, absorbs 21.5. With only the radiative loss of a perfect absorber with that gap, a film's efficiency would be 27.0%.", "The order of its spins splits polarisations that the given structure makes alike, so the spread of the onsets is unsure, and the birefringence may owe something to that order.", "The remaining notes are on the crystal's structure and ground state.", "The ground state's moments on plutonium are the spins alone, without the orbital moments that spin–orbit coupling brings. The real moments on plutonium, and their order, may be quite different, or they may vanish.", "The magnetic order is undecided, since the lowest states are too close to rank with confidence.", "The gap depends on the order: in r²SCAN and on the same k-points, another state, with opposed spins and no net moment, has a gap that is 0.19 eV wider.", "A distortion to a lower symmetry shifts atoms by up to 0.04 Å, which is averaged out in the structure that is given."]}, "run_times": {"this_property": ["HSE06 single point with band energies, 2 runs (16 atoms, 3×3×3 k-mesh, bands at 6 k-points, spin-polarised): 3.1 to 4.3 min each on 16 vCPUs.", "PBEsol+U single point, 2 runs (16 atoms, 2×2×2 k-mesh, spin-polarised): 19 to 25 s each on 4 vCPUs (Intel Xeon).", "PBEsol+U search for the lowest filling of the orbitals (16 atoms, 2×2×2 k-mesh, spin-polarised, light settings): 4.7 min on 4 vCPUs (Intel Xeon).", "r²SCAN single point with independent-particle optics, 2 runs (16 atoms, 144 k-points, spin-polarised): 69 s (1 k-point for the optics, 90 empty bands) and 13 min (122 empty bands, k·p interpolation between the k-points) on 16 vCPUs (Intel Xeon).", "Together these used 6.2 vCPU-hours."]}}